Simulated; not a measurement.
{"formula": "CaMnNiGe2", "space_group": "I-4m2", "property": "magnetocrystalline anisotropy and orbital moments", "method": {"name": "r²SCAN with spin–orbit coupling, in the projected form, by second variation, summed by tetrahedra", "program": "dft", "known_error": "On 20 ferromagnetic metals in our tests, given their measured structures and orders, it had the measured easy direction for 16 and the anisotropy constant within a factor of two for 10, but another order can reverse its sign. r²SCAN has no unique form for spins that can tilt. On 60 random magnets with small cells, in the DFT code but with smearing, older PAW data and coarser k-meshes, the spin–orbit part in its multicollinear form, which we trust less, differed from the projected form's by a median of 21%, and had the other sign for 6. In the projected form, second variation came within 10% of self-consistent runs for 56 of the 58 of those that had both."}, "notes": ["In the calculated order, spins are opposed in half of the Mn–Mn pairs at 4.03 Å and in all at 5.70 Å. The real crystal's pattern can be another.", "The anisotropy is for 0 K, and includes the dipolar energy. We haven't tested the orbital moments against measurements.", "The remaining notes are on the crystal's structure and ground state.", "r²SCAN can give a metal moments that are too large, or that the real one lacks, and can choose the wrong order."], "caution": "Some of these results are doubtful; see the notes after them.", "structure": {"cell": {"a": 4.029, "c": 10.642}, "sites": [["Ca", "2a", 0, 0, 0], ["Mn", "2c", 0, 0.5, 0.25], ["Ni", "2d", 0, 0.5, 0.75], ["Ge", "4e", 0, 0, 0.3803]], "relaxed_in": "r²SCAN", "starting_structure": "a calculated one from the Alexandria database"}, "values": {"anisotropy_constant_MJ_per_m3": 0.033, "anisotropy_energy_meV_per_magnetic_atom": 0.018, "easy_axis": "[1 0 −0.95]", "hard_axis": "b", "direction_is_clear_of_the_k_point_error": true, "orbital_moments_μB": {"spins along [1 0 −0.95]": {"Mn": 0.011, "Ni": 0.013, "Ge": 0.003}, "spins along [1 0 0.15]": {"Mn": 0.015, "Ni": -0.009, "Ge": 0.0}}}, "ground_state": {"method": "r²SCAN", "program": "dft", "energy_above_hull_meV_per_atom": 28, "magnetic_order": "antiferromagnetic"}, "notes_on_the_results": {"notes": ["Spin–orbit coupling is added to the collinear state by second variation. In r²SCAN the spin moments within atomic spheres are Mn ±3.45; Ge ±0.09 and 0.00 μB.", "The easiest direction is [1 0 −0.95]. Spins along [1 0 0.15] cost 0.0180 meV per magnetic atom more, and along b, the hardest, 0.0647. The barrier between the first two is K = 0.0335 MJ/m³, to within about 0.0074 from the k-points and how they are summed. The order has less symmetry than the crystal, and this is for the domain whose spins are reversed by the shortest step along a and kept by that along b.", "In meV per magnetic atom, the energy along [1 0 0.15] less that along [1 0 −0.95] is made of −0.0142 from spin–orbit coupling in second variation with smearing, +0.0021 from removing the smearing and +0.0302 from the dipolar fields between the atoms (without a sample's shape). Half the change in each element's spin–orbit energy is Ca +0.0005, Mn +0.0234, Ni −0.0130, Ge −0.0252. That splits what two elements cause together equally between them, and would add up to the first part if second order were exact.", "Orbital moments are means over a site's atoms, projected on orthogonalised (Löwdin) atomic orbitals, in second variation, and positive where parallel to the atom's spin.", "The elements' parts nearly cancel, so second variation may be far off a self-consistent result.", "The dipolar part is summed over the spin density of the run without spin–orbit coupling. It leaves out each atom's field on itself, taking an atom to be all the points that lie nearest to it. With touching spheres as the atoms, it would be +0.0301 meV per magnetic atom, in place of +0.0302.", "In its projected form, r²SCAN sees the spin density only along the direction that is being tested, so a tilt of the spins away from that direction has no exchange field.", "The finest k-mesh has 1,920 points. The directions' energies are summed on it by tetrahedra, which have no smearing but converge more slowly with the k-mesh. The density, the spin and orbital moments and the elements' shares have a Gaussian smearing of 0.1 eV. The PAW data and the cutoff, of 528 eV, are the defaults of the DFT code.", "The remaining notes are on the crystal's structure and ground state.", "In its magnetic order, a distortion strains the crystal by up to 0.5% and shifts atoms by up to 0.01 Å, which is averaged out in the structure that is given."]}, "run_times": {"this_property": ["r²SCAN single point (10 atoms, 240 k-points, spin-polarised): 56 s on 8 vCPUs (Intel Xeon).", "NumPy and SciPy, dipolar sum over the spin density: 7 s on 8 vCPUs (Intel Xeon).", "r²SCAN single point with force-theorem magnetic anisotropy, continued from the converged state (10 atoms, 240 k-points, 1,920-point k-mesh for the non-self-consistent bands, spin-polarised): 13 min on 8 vCPUs (Intel Xeon).", "Together these used 1.9 vCPU-hours."]}}